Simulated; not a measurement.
{"formula": "RbSiH", "space_group": "P2_1/m", "property": "orbital make-up of the electronic states", "method": {"name": "r²SCAN+rVV10, with Löwdin's projections of the states", "program": "our DFT code", "known_error": "In our tests on 61 crystals, our DFT code and VASP agreed within 0.05 eV on a centre and 1 point on a share nine times in ten, but another choice of orbitals often changes a share by 10 to 60% of itself, and typically moves a centre by 0.1 eV, or by 0.3 for an early metal's d and 0.7 for a metal's p."}, "notes": ["Our DFT code projects the states on free atoms' orbitals, made orthogonal by Löwdin's method, and our own script averages over energy, so counts and shares are approximate.", "A shell's centre is the mean energy of the middle 80% of its filled states, over all its element's atoms, and its marks are the means around their 10% and 90% points. Its count includes its share of the bonds, so a formally empty shell has one too.", "Energies are from the valence-band top, and states are counted down to −12 eV, or −17 for Rb 4p and Si 3p. A shell may have gaps between its marks, so its centre is a mean and needn't be a level. Weight in a distant band can pull a mark far out, and the centre too.", "The shares of the highest filled and the lowest empty state are means over any states that are degenerate with them. Those within 0.3 eV can differ, since a flatter band nearby can outweigh that state.", "These states are calculated without spin–orbit coupling, which would split Rb 4p."], "caution": "Some of these results are doubtful; see the notes after them.", "values": {"filled_shells": {"Rb 4p": {"electrons_per_atom": 6.0, "centre_eV": -12.35, "lower_mark_eV": -12.6, "upper_mark_eV": -12.1}, "Si 3p": {"electrons_per_atom": 3.1, "centre_eV": -2.57, "lower_mark_eV": -6.6, "upper_mark_eV": -0.4}, "H 1s": {"electrons_per_atom": 1.1, "centre_eV": -5.53, "lower_mark_eV": -9.0, "upper_mark_eV": -3.2}}, "shares_within_0.3_eV_of_the_valence_band_top_percent": {"Si 3p": 74, "H 1s": 1, "the rest": 25}, "shares_within_0.3_eV_of_the_conduction_band_bottom_percent": {"Si 3p": 49, "H 1s": 8, "the rest": 44}, "shares_of_the_highest_filled_state_percent": {"Si 3p": 77, "the rest": 23}, "shares_of_the_lowest_empty_state_percent": {"Si 3p": 33, "H 1s": 4, "the rest": 63}}, "structure": {"cell": {"a": 5.298, "b": 3.993, "c": 7.13, "beta": 110.05}, "sites": [["Rb", "2e", 0.1689, 0.25, 0.3066], ["Si", "2e", 0.422, 0.25, 0.8922], ["H", "2e", 0.1409, 0.25, 0.9112]], "relaxed_in": "r²SCAN+rVV10", "starting_structure": "a calculated one from the Alexandria database"}, "ground_state": {"method": "r²SCAN+rVV10", "program": "our DFT code", "energy_above_hull_meV_per_atom": 41, "magnetic_order": "none"}, "notes_on_the_results": {"notes": ["The highest energy at which Rb 4p holds most of the states is −12.12 eV, and the next band begins 2.00 eV above that.", "The rest of the states lies in shells that aren't named, such as most elements' outer s, or in no orbital, as between the atoms. At the conduction-band bottom it is so large that the named shells are a poor description. Most metals' empty p shells aren't projected on, so their neighbours' counts and shares take in part of that weight.", "The remaining notes are on the crystal's structure and ground state.", "At its size, the gap in r²SCAN+rVV10 is typically 20 to 40% too narrow, by our tests, and can be under half the real one."]}, "run_times": {"this_property": ["Our DFT code, r²SCAN+rVV10 single point with density of states (6 atoms, 140 k-points, 1,386-point k-mesh for the density of states): 12 s on 16 vCPUs (Intel Xeon)."]}}